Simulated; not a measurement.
{"formula": "RbAsP2O8", "space_group": "P-3", "property": "relaxed structure and formation energy", "method": {"name": "r²SCAN", "program": "dft", "known_error": "On oxides and halides in our tests, it missed measured formation enthalpies by 0.07 eV per atom and volumes by 1% on average. Its competing phases and elements may have used any of our builds. Put on one zero, their energies agreed within 0.13 meV per atom in nine of ten, but about one magnetic run in fifty ended in another state."}, "notes": ["A learned potential took the relaxation's first steps, and DFT finished it. No distortion of lower symmetry was looked for, except any that an order of spins or orbitals brings, so the crystal may be unstable against one.", "The hull is built from a list of measured and predicted phases of these elements, in the same method. Most of those were relaxed by a learned potential and then loosely by DFT, which in a few left the potential's cell as it was.", "A label such as O1 counts that element's sites, in the structure's order.", "Our list of phases has no other structure of this formula, so none was compared.", "The gap in r²SCAN is typically 20 to 30% too narrow, by our tests."], "values": {"formation_energy_eV_per_atom": -2.06, "energy_above_hull_meV_per_atom": 0, "cohesive_energy_eV_per_atom": 4.82, "band_gap_eV": 4.23, "gap_is_direct": false, "least_direct_gap_eV": 4.36, "density_g_per_cm3": 3.54, "volume_Å3_per_atom": 13.68, "magnetic_order": "none", "dimensions_of_bonding": 3, "is_polar": false, "nearest_neighbours_Å": {"P–O": 1.48, "As–O": 1.81, "Rb–O": 2.97}, "neighbours": {"Rb": "6 O at 2.97 Å [RbO₆ octahedron, angles 77 to 103°; 6 more O at 3.63 Å]", "As": "6 O at 1.81 Å [AsO₆ octahedron]", "P": "4 O (1 at 1.48 and 3 at 1.56 Å)", "O1": "1 P at 1.48 Å and 3 Rb at 2.97 Å", "O2": "1 P at 1.56 Å and 1 As at 1.81 Å (P–O–As 137°)"}, "lowest_mixture_of_other_formulas": [{"formula": "AsPO5", "space_group": "P2_12_12_1", "share_of_atoms": 0.583, "formation_energy_eV_per_atom": -1.743, "structure_is_from": "the Materials Project"}, {"formula": "RbPO3", "space_group": "P2_1/c", "share_of_atoms": 0.417, "formation_energy_eV_per_atom": -2.446, "structure_is_from": "the Materials Project"}], "energy_above_that_mixture_meV_per_atom": -23}, "structure": {"cell": {"a": 4.644, "c": 8.786}, "sites": [["Rb", "1a", 0, 0, 0], ["As", "1b", 0, 0, 0.5], ["P", "2d", "1/3", "2/3", 0.3134], ["O", "2d", "1/3", "2/3", 0.1452], ["O", "6g", 0.0425, 0.3338, 0.3776]], "relaxed_in": "r²SCAN", "before_relaxation": {"source": "a calculated one from the Open Quantum Materials Database", "space_group": "P-3", "cell": {"a": 4.614, "c": 8.547}, "sites": [["Rb", "1a", 0, 0, 0], ["As", "1b", 0, 0, 0.5], ["P", "2d", "1/3", "2/3", 0.3054], ["O", "2d", "1/3", "2/3", 0.1314], ["O", "6g", 0.0316, 0.3348, 0.3717]]}}, "notes_on_the_results": {"notes": ["Through its 6 O, As shares corners with 6 P. Through its 4 O, P shares corners with 3 As. That count leaves out Rb.", "The formation energy is relative to bcc Rb, black As (not its usual form), black P (measured enthalpies usually start from red P or else from white P, which lies higher) and O₂ molecules.", "The relaxed crystal is itself among the listed phases, one from OQMD.", "No moments survive from a start with parallel spins.", "The band gap is indirect, from A to Γ. The least direct gap lies at a point near k = (0, 0, 0.2). Here k is in the reciprocal axes of the conventional cell."]}, "run_times": {"relaxation_and_ground_state": ["The learned potential PET-MAD, first guess at the structure, which DFT may not use (12 atoms): 14 s on 4 vCPUs (Intel Xeon).", "r²SCAN single point, 2 runs (12 atoms): 6 s (75 k-points, spin-polarised) and 11 s (288 k-points) on 4 vCPUs (AMD EPYC).", "r²SCAN relaxation (12 atoms, 75 k-points, 6 steps): 9 s on 4 vCPUs (AMD EPYC).", "r²SCAN single point with band energies, 3 runs (12 atoms, 75 k-points): from 6 s (bands at 9 k-points) to 11 s (bands at 95 k-points) on 4 vCPUs (AMD EPYC), summing to 24 s.", "Together these used 4.3 vCPU-minutes."]}}